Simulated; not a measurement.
{"formula": "K2S", "space_group": "Fm-3m", "property": "relaxed structure and ground state", "method": {"name": "revPBE", "program": "dft", "in_general": "The crystal is relaxed with density functional theory in a plane-wave PAW code, using revPBE, a GGA functional, with spin. DFT starts from a learned potential's guess (PET-MAD or PET-OMat) where that lies near the starting structure, and from the starting structure too where the guess goes far. A few collinear magnetic orders are tried wherever a moment survives, and the relaxation keeps the starting symmetry unless such an order lowers it. All this is at 0 K, for perfectly ordered crystals, without zero-point energy, spin–orbit coupling, a Hubbard U or long-range dispersion forces."}, "values": {"volume_Å3_per_atom": 36.5, "density_g_per_cm3": 1.67, "formation_energy_eV_per_atom": -1.032, "band_gap_eV": 2.42, "least_direct_gap_eV": 2.55, "magnetic_order": "none"}, "structure": {"cell": {"a": 7.594}, "sites": [["K", "8c", 0.25, 0.25, 0.25], ["S", "4a", 0, 0, 0]], "relaxed_in": "revPBE", "starting_structure": "a measured one from the Crystallography Open Database", "before_relaxation": {"space_group": "Fm-3m", "cell": {"a": 7.391}, "sites": [["K", "8c", 0.25, 0.25, 0.25], ["S", "4a", 0, 0, 0]]}}, "measured": ["Measured at an unlisted temperature: a = 7.391 Å (Zintl et al., Zeitschrift für Elektrochemie und angewandte physikalische Chemie 40, 588, 1934; COD 1011375). Cells that old were often given in kX units, and so may be 0.2% too short. The relaxed volume is 8.5% larger."], "notes_on_the_results": {"notes": ["Relaxed K₂S: space group Fm-3m, 3 atoms in the primitive cell, 36.50 Å³ per atom, 1.67 g/cm³", "Neighbours: K has 4 S at 3.29 Å [KS₄ tetrahedron]. S has 8 K at 3.29 Å [SK₈ cube]. The shortest K–K distance is 3.80 Å.", "Formation energy: −1.032 eV per atom, from bcc K (space group Im-3m) and orthorhombic S₈ (space group Fddd).", "Magnetism: no moments survive from a start with parallel spins.", "Band gap (revPBE): 2.42 eV, indirect, from X to Γ. The least direct gap is 2.55 eV, at Γ."]}, "run_times": {"this_calculation": ["revPBE single point (3 atoms, 5×5×5 k-mesh, spin-polarised): 1 s on 4 vCPUs (AMD EPYC).", "revPBE relaxation, 3 runs (3 atoms): from 2 s (5×5×5 k-mesh, 5 steps) to 2 s (7×7×7 k-mesh, 2 steps) on 4 vCPUs, summing to 6 s.", "revPBE single point with band energies, 2 runs (3 atoms, 5×5×5 k-mesh): 1 s (bands at 30 k-points) and 1 s (bands at 5 k-points) on 4 vCPUs (AMD EPYC).", "Together these used 36 vCPU-seconds."]}}